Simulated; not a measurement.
{"formula": "Y2VO5", "space_group": "P2_12_12_1", "property": "band gap", "method": {"name": "HSE06, without phonons or spin–orbit coupling", "program": "dft", "known_error": "In our tests on seven magnetic oxides of Ti or V, HSE06's gap was 0.9 to 2.2 eV wider than the measured one."}, "notes": ["The least direct gap is taken within one spin.", "HSE06's band edges were sought on its k-mesh, at points where the ground state's bands lie at or near their edges, and where its own levels pointed to a narrower gap. So a place that symmetry doesn't fix is usually taken from those bands, and is only rough.", "Excitations within a partly filled d shell can absorb light far below this gap.", "Coordinates of k are in the reciprocal axes of the conventional cell.", "The remaining notes are on the crystal's structure and ground state.", "r²SCAN+U can choose the wrong magnetic order, or give one to a crystal that really has none.", "A U can give moments to a compound with one d electron that really has none, as it does the metal SrVO₃, and VO₂, whose ions really pair.", "With a U, an order of the d orbitals can distort a crystal far more than it really does."], "caution": "The crystal's structure or ground state is in some doubt; see the notes after the results.", "values": {"band_gap_eV": 2.72, "gap_type": "indirect", "valence_top_at": "zone-boundary point k = (0.5, 0.5, 0)", "conduction_bottom_at": "near k = (0, 0.25, 0)", "least_direct_gap_eV": 2.88, "least_direct_gap_at": "near k = (0.38, 0.5, 0)", "sizes_of_the_largest_moments_within_atomic_spheres_μB": {"V": 0.75}}, "structure": {"cell": {"a": 3.552, "b": 7.454, "c": 15.397}, "sites": [["Y", "4a", 0.0008, 0.1096, 0.2592], ["Y", "4a", 0.0013, 0.122, 0.9217], ["V", "4a", 0.0267, 0.1243, 0.5787], ["O", "4a", 0.0004, 0.8479, 0.8499], ["O", "4a", 0.001, 0.3439, 0.1721], ["O", "4a", 0.0015, 0.4002, 0.9887], ["O", "4a", 0.0017, 0.493, 0.8241], ["O", "4a", 0.0031, 0.8397, 0.0443]], "relaxed_in": "r²SCAN+U (U = 1 eV on V)", "starting_structure": "a calculated one from the Alexandria database"}, "ground_state": {"method": "r²SCAN+U", "program": "dft", "energy_above_hull_meV_per_atom": 52, "band_gap_eV": 1.15, "magnetic_order": "ferromagnetic", "kind_of_order_is_decided_in_this_method": false}, "notes_on_the_results": {"notes": ["Both edges belong to the majority spin.", "The remaining notes are on the crystal's structure and ground state.", "The crystal's relaxation began in space group Pnma with 32 atoms in the primitive cell, and didn't keep that symmetry.", "The magnetic order is undecided, since the lowest states are too close to rank with confidence.", "The gap depends on the order: in r²SCAN+U and on the same k-points, another state, with opposed spins and no net moment, has a gap that is 0.06 eV wider."]}, "run_times": {"this_property": ["HSE06 single point with band energies (32 atoms, 24 k-points, bands at 7 k-points, spin-polarised): 4.7 min on 16 vCPUs (AMD EPYC)."]}}